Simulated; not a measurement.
{"formula": "Ca2MgIr2", "space_group": "Immm", "property": "magnetic ordering temperature, exchange couplings and magnons", "method": {"name": "r²SCAN linear response, with a classical Monte Carlo", "program": "The DFT code and UppASD 6.0.2"}, "notes": ["The spins are turned slightly, with all the electrons free to relax, and the energy is mapped on E = −Σ J e·e over pairs of unit vectors, so a positive J favours parallel spins.", "The model leaves out anisotropy, which can hold a collinear order against a small gain.", "The Curie–Weiss temperature is much rougher than an ordering temperature, and can have the wrong sign where couplings compete.", "A coupling's neighbours are the number of such pairs that an atom of its first site has, on average.", "The values leave out spin–orbit coupling."], "caution": "Some of these results are doubtful; see the notes after them.", "structure": {"cell": {"a": 4.367, "b": 5.547, "c": 8.852}, "sites": [["Ca", "4i", 0, 0, 0.3001], ["Mg", "2b", 0, 0.5, 0.5], ["Ir", "4g", 0, 0.2728, 0]], "relaxed_in": "r²SCAN", "starting_structure": "a calculated one, made by putting other elements into a structure from the Materials Project or the Crystallography Open Database and relaxing it with the learned potential PET-OMat"}, "values": {"curie_temperature_K": null, "mean_field_temperature_K": null, "curie_weiss_temperature_K": 178, "model_keeps_the_order": false, "magnon_bandwidth_meV": null, "mean_spins_with_what_they_induce_μB": {"Ir": 0.27}, "chief_couplings": [{"pair": "Ir–Ir", "distance_Å": 2.52, "neighbours": 1, "J_meV": 24.0}, {"pair": "Ir–Ir", "distance_Å": 3.03, "neighbours": 1, "J_meV": 10.7}, {"pair": "Ir–Ir", "distance_Å": 4.94, "neighbours": 4, "J_meV": 0.15}, {"pair": "Ir–Ir", "distance_Å": 5.04, "neighbours": 2, "J_meV": -0.39}, {"pair": "Ir–Ir", "distance_Å": 5.31, "neighbours": 2, "J_meV": -0.29}, {"pair": "Ir–Ir", "distance_Å": 5.55, "neighbours": 2, "J_meV": 3.4}, {"pair": "Ir–Ir", "distance_Å": 8.07, "neighbours": 1, "J_meV": 1.2}]}, "ground_state": {"method": "r²SCAN", "program": "dft", "energy_above_hull_meV_per_atom": 15, "magnetic_order": "ferromagnetic", "kind_of_order_is_decided_in_this_method": false}, "notes_on_the_results": {"notes": ["In this calculation it is a metal.", "All of one atom's couplings add up to: Ir +46.1 meV. The model fades them out between 12 and 24 Å, and each sum is of the faded ones, though the chief couplings are given whole.", "Cooled in UppASD, the model ends in a spiral or canted state, 0.82 meV per spin below this order. That gain is 3.4% of the cooled state's energy. In that state the Ir–Ir pairs at 8.73 Å that are parallel in this order have a mean cosine of −1.00, and the Ir–Ir pairs at 10.35 Å that are parallel in this order have a mean cosine of −1.00.", "In a classical Monte Carlo (UppASD) the cooled state orders at 73 K, against 184 K in mean field. Since that state isn't the collinear order that was calculated, neither of its temperatures is given as a value. Couplings from small turns may not hold so far from the calculated order, so they suggest only that turning some spins would lower it. In one direction its order has next to no stiffness, since its layers or chains are hardly coupled or since couplings cancel, and a lone layer or chain of such spins never quite orders. So the Monte Carlo's figure is only an estimate: the temperature at which the order spreads across the finite sample that was simulated, or across one of its layers. Whether and where the real crystal orders would depend on its anisotropy and on quantum fluctuations, which are left out.", "The response is on a k-mesh of 864 points, with a smearing of 0.1 eV.", "A metal's distant couplings converge slowly. In our test on 142 metals of up to 16 atoms, by the force theorem, a k-mesh 1.5 times as fine, with the couplings faded out by 36 Å, changed the mean-field temperature by a median 1%. It changed those stiffnesses and magnon speeds that we would give as values by a median 3%, and one in ten by over 14%, and it reversed the order's stability against small turns in 9 of the metals.", "The remaining notes are on the crystal's structure and ground state.", "The magnetic order is undecided, since the lowest states are too close to rank with confidence. DFT often gives a metal weak moments that the real one lacks, so this one's may not be real.", "The moments vanish in a run with spin–orbit coupling, so the magnetic order that is given may exist only without it."]}, "run_times": {"this_property": ["r²SCAN single point (5 atoms, 135 k-points, spin-polarised, light settings): 8 s on 4 vCPUs (AMD EPYC).", "r²SCAN single point with exchange couplings (5 atoms, 864 k-points, spin-polarised): 9.0 min on 8 vCPUs (Intel Xeon).", "UppASD, classical Heisenberg Monte Carlo temperature scan with the model's ground state (2 spins and 1,082 couplings per cell, supercells of some thousands of spins): 10 min on 2 vCPUs (Intel Xeon).", "Together these used 93 vCPU-minutes."]}}